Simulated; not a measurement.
{"formula": "Pb2TcF8", "space_group": "C2/m", "property": "a calculation that gave no result", "of": {"calculation": "magnetocrystalline anisotropy", "settings": {"functional": "r2SCAN", "self-consistent": false}}, "method": {"name": "magnetocrystalline anisotropy, for the crystal as relaxed in r²SCAN", "program": "dft"}, "notes": ["The remaining notes are on the crystal's structure and ground state.", "r²SCAN can choose the wrong magnetic order, or give one to a crystal that really has none."], "caution": "The crystal's structure or ground state is in some doubt; see the notes after the results.", "structure": {"cell": {"a": 10.436, "b": 7.655, "c": 4.773, "beta": 108.97}, "sites": [["Pb", "4i", 0.3429, 0, 0.6547], ["Tc", "2a", 0, 0, 0], ["F", "4i", 0.12, 0, 0.7686], ["F", "4i", 0.4182, 0, 0.1849], ["F", "8j", 0.1171, 0.1793, 0.2474]], "relaxed_in": "r²SCAN", "starting_structure": "a calculated one from the Alexandria database"}, "ground_state": {"method": "r²SCAN", "program": "dft", "energy_above_hull_meV_per_atom": 0, "magnetic_order": "antiferromagnetic"}, "notes_on_the_results": {"notes": ["The anisotropy is not settled, since second variation couldn't be solved, and self-consistent runs alone aren't made for an order of so low a symmetry. The finest k-mesh has 30 points, with a smearing of 0.05 eV.", "The remaining notes are on the crystal's structure and ground state.", "Without a U, the gap in r²SCAN of a compound with moments on an open d shell can be several times too narrow."]}, "run_times": {"this_calculation": ["r²SCAN single point with force-theorem magnetic anisotropy, stopped by an error (22 atoms, 30 k-points, spin-polarised): 39 s on 16 vCPUs (Intel Xeon).", "r²SCAN single point (22 atoms, 30 k-points, spin-polarised): 35 s on 4 vCPUs (Intel Xeon).", "pymatgen, Ewald sums of magnetic dipoles: 1 s on 4 vCPUs (AMD EPYC).", "Together these used 13 vCPU-minutes."]}}